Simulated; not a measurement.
{"formula": "Na2BaPbBr6", "space_group": "R3", "property": "spin–orbit splittings at the band edges", "method": {"name": "r²SCAN with spin–orbit coupling", "program": "dft", "known_error": "In our tests on 11 semiconductors with no atom heavier than tellurium, r²SCAN's split-off energies were typically 5% under the measured ones (in Carrier and Wei, arXiv:cond-mat/0403409), while its gaps are usually too narrow, and its spin splittings have had only one test against measurement (Sakano et al., arXiv:1205.3005)."}, "notes": ["The bands, and so the gap, were made self-consistent with spin–orbit coupling, with no atom moved.", "The ground state's gap with the coupling is from another run, whose band edges were sought in another way.", "Coordinates of k are in the reciprocal axes of the conventional cell.", "The remaining notes are on the crystal's structure and ground state.", "Without spin–orbit coupling, the gap in r²SCAN+rVV10 of a halide of Tl or Pb is typically about 10% too narrow.", "With spin–orbit coupling a gap in r²SCAN+rVV10 is usually too narrow, so it needn't be nearer the real one than the gap without."], "structure": {"cell": {"a": 7.643, "c": 19.877}, "sites": [["Na", "3a", 0, 0, 0], ["Na", "3a", 0, 0, 0.493], ["Ba", "3a", 0, 0, 0.2055], ["Pb", "3a", 0, 0, 0.6949], ["Br", "9b", 0.024, 0.3178, 0.0905], ["Br", "9b", 0.0182, 0.6167, 0.2588]], "relaxed_in": "r²SCAN+rVV10", "starting_structure": "a calculated one from the Alexandria database"}, "values": {"r²SCAN_gap_without_the_coupling_eV": 4.2, "r²SCAN_gap_with_the_coupling_eV": 3.45, "valence_top_at": "near k = (0.1, 0.19, 0.04)", "conduction_bottom_at": "near k = (0, 0, 1)", "valence_spin_splitting_meV": 85, "conduction_spin_splitting_meV": 86, "conduction_spin_splitting_coefficient_α_eV_Å": 0.31}, "ground_state": {"method": "r²SCAN+rVV10", "program": "dft", "energy_above_hull_meV_per_atom": 57, "magnetic_order": "none"}, "notes_on_the_results": {"notes": ["Without the coupling, the conduction edge at the zone-boundary point k = (0, 0, 1.5) has three levels within 653 meV. With it, the second pair of levels there lies 1.27 eV higher than the first, and the third 1.65 eV higher. The closest fit to one threefold level has a split-off energy of 1.34 eV. That doesn't count as a value, since levels so far apart may be unrelated, and fit by chance.", "Without the coupling, the valence edge isn't a threefold level that lies clear of the other bands, so it gets no split-off energy.", "Spins at the valence edge: the band's two branches lie 85 meV apart. The edge is a valley away from the k-points at which time reversal makes them meet, so it has no linear coefficient. Of such points the band comes nearest to the edge at the zone-boundary point k = (0.5, 0, 0.5), 126 meV lower, near which its branches part by 2αk, with α of 0.28 eV Å roughly along [3 2 1], 0.22 roughly along [1 −3 0], and next to nothing at right angles to both.", "Spins at the conduction edge: the band's two branches lie 86 meV apart. The edge lies 0.158 Å⁻¹ from the zone-boundary point k = (0, 0, 1.5), where time reversal makes them meet, and 23 meV lower than the band there. Near that point they part by 2αk, with a linear coefficient α of 0.31 eV Å in every direction. The spins mix Rashba's pattern with a radial one. Their component along any one axis makes up at most 49% of their squared length, with each direction of k weighted by its splitting squared. But the spin–orbit field that splits the branches keeps less to one axis than the spins do, since they follow it more fully along some axes than along others. The field's share, which is the largest α² over the sum of α² along α's three principal axes, is 39%, and counts as the overall share. Rashba's pattern makes up 76% of the spins' squared length, with the same weights."]}, "run_times": {"this_property": ["r²SCAN single point, 2 runs (10 atoms): 11 s (3×3×3 k-mesh) and 37 s (5×5×5 k-mesh) on 4 vCPUs (Intel Xeon).", "r²SCAN single point with band energies, 2 runs (10 atoms, 3×3×3 k-mesh): 24 s (bands at 18 k-points) and 45 s (bands at 52 k-points) on 4 vCPUs (Intel Xeon).", "r²SCAN+SOC single point with band energies (10 atoms, 3×3×3 k-mesh, with a search for the band edges over many further k-points): 40 s on 16 vCPUs (Intel Xeon).", "Together these used 18 vCPU-minutes."]}}